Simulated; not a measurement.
{"formula": "Mn2FePt5", "space_group": "Cmmm", "property": "magnetic ground state among collinear orders", "method": {"name": "r²SCAN", "program": "dft", "known_error": "On metals of V to Ni other than oxides and halides in our tests, it told rightly whether a magnet has a net moment or is an antiferromagnet in 82 of 96, made strong magnets' net moments 14% too large on average, and gave moments to 13 of 22 that have no magnetic order. Its competing phases and elements may have used any of our builds. Put on one zero, their energies agreed within 0.13 meV per atom in nine of ten, but about one magnetic run in fifty ended in another state."}, "notes": ["The moments are spins alone, and a site's is that within a sphere whose radius is about 0.4 of its atom's shortest bond.", "A label such as Pt1 counts that element's sites, in the structure's order.", "The values with spin–orbit coupling rest on a further run, with no atom moved and the spins started along c. All the others leave it out.", "The polarisation is averaged over about 0.1 eV.", "Moments that are too large can reverse the polarisation's sign, as they do in iron.", "r²SCAN puts the magnetic metals Cr, Fe and Co too low in energy beside many of their compounds, so one that has been made can seem unstable, most of all where that element is among its competing phases.", "In our tests r²SCAN made most magnetic metals' net moments too large, a few by over half. A weak moment can be several times too large, and even a large one may not be real."], "caution": "Some of these results are doubtful; see the notes after them.", "values": {"magnetic_order": "ferrimagnetic", "kind_of_order_is_decided_in_this_method": true, "net_moment_μB_per_formula_unit": 4.59, "magnetisation_T": 0.46, "site_moments_μB": {"Mn": 4.03, "Fe": -3.47, "Pt1": 0.14, "Pt2": -0.04, "Pt3": -0.07}, "spin_polarisation_at_fermi_level_percent": 37, "with_spin_orbit": {"sizes_of_spin_moments_μB": {"Mn": 4.01, "Fe": 3.45}, "net_spin_moment_μB_per_formula_unit": 4.48}, "without_it_on_the_same_k_points": {"sizes_of_spin_moments_μB": {"Mn": 4.03, "Fe": 3.47}, "net_spin_moment_μB_per_formula_unit": 4.44}, "list_of_orders": [{"order": "the ground state's order (spins opposed in all of the Fe–Mn pairs at 2.95 Å, none of the Mn–Mn pairs at 3.66 Å, none at 3.73 Å and none at 3.97 Å)", "energy_meV_per_magnetic_atom": -15.5}, {"order": "spins opposed in half of the Fe–Mn pairs at 2.95 Å, all of the Mn–Mn pairs at 3.66 Å, none at 3.73 Å and none at 3.97 Å", "energy_meV_per_magnetic_atom": -4.2}, {"order": "spins opposed in half of the Fe–Mn pairs at 2.95 Å, all of the Mn–Mn pairs at 3.66 Å, none at 3.73 Å and all at 3.97 Å", "energy_meV_per_magnetic_atom": -2.8}, {"order": "parallel spins", "energy_meV_per_magnetic_atom": 0}]}, "structure": {"cell": {"a": 7.552, "b": 7.927, "c": 3.928}, "sites": [["Mn", "4i", 0, 0.2364, 0], ["Fe", "2c", 0.5, 0, 0.5], ["Pt", "2d", 0, 0, 0.5], ["Pt", "4f", 0.25, 0.25, 0.5], ["Pt", "4g", 0.272, 0, 0]], "relaxed_in": "r²SCAN", "starting_structure": "a calculated one from the Open Quantum Materials Database"}, "ground_state": {"method": "r²SCAN", "program": "dft", "energy_above_hull_meV_per_atom": 12}, "notes_on_the_results": {"notes": ["By their coarse meshes of k-points, the list's energies can be several meV off.", "Spins are opposed in all of the Fe–Mn pairs at 2.87 Å and in none of the Mn–Mn pairs at 3.75 Å.", "This is the lowest state found from 15 collinear starts. The list's distances and energies, per Mn or Fe atom, are from rougher runs with fewer k-points, on the structure relaxed from parallel spins. With the two compared states relaxed and with the full k-points, this state lies 27 meV per Mn or Fe atom below parallel spins. The list leaves out further states, from −0.8 up."]}}